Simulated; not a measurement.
{"formula": "PdSnS", "space_group": "P2_13", "property": "dielectric response", "method": {"name": "r²SCAN perturbation theory, at 0 K", "program": "dft", "known_error": "In our tests against measurements, in r²SCAN, electronic permittivities over 5, in transition metals' compounds, were typically 16% too high (12 crystals), and static ones from 20 to 40 were 16% off (20, mostly measured at room temperature)."}, "notes": ["The indices and the reflectance, at normal incidence, hold well below the gap and above the vibrations, and the polarisability is by Clausius and Mossotti's relation.", "Tensors have x along a and y in the plane of a and b, and a Born tensor is that of the atom at its site's listed position, with a row for each direction of the field.", "The listed frequencies are harmonic, at Γ and transverse, with each degenerate set given once. Stability away from Γ wasn't calculated.", "The static permittivity is for a cell that keeps its shape, so it leaves out any part from a piezoelectric strain.", "The values leave out spin–orbit coupling."], "caution": "Some of these results are doubtful; see the notes after them.", "structure": {"cell": {"a": 6.172}, "sites": [["Pd", "4a", 0.0109, 0.0109, 0.0109], ["Sn", "4a", 0.3845, 0.3845, 0.3845], ["S", "4a", 0.6215, 0.6215, 0.6215]], "relaxed_in": "r²SCAN", "starting_structure": "a calculated one, made by putting other elements into a structure from the Materials Project or the Crystallography Open Database and relaxing it with the learned potential PET-OMat"}, "values": {"static_permittivity": 38.8, "electronic_permittivity": 27.9, "ionic_permittivity": 11.0, "refractive_index": 5.28, "principal_refractive_indices": [5.278, 5.278, 5.278], "birefringence": 0.0, "reflectance_below_the_gap": 0.464, "electronic_polarisability_Å3_per_formula_unit": 12.6, "static_permittivity_tensor": [[38.8, 0, 0], [0, 38.8, 0], [0, 0, 38.8]], "electronic_permittivity_tensor": [[27.9, 0, 0], [0, 27.9, 0], [0, 0, 27.9]], "born_charges_e": [{"site": "Pd", "mean": -2.04, "tensor": [[-2.04, -1.13, -0.45], [-0.45, -2.04, -1.13], [-1.13, -0.45, -2.04]]}, {"site": "Sn", "mean": 4.23, "tensor": [[4.23, -0.08, 0.08], [0.08, 4.23, -0.08], [-0.08, 0.08, 4.23]]}, {"site": "S", "mean": -2.19, "tensor": [[-2.19, 1.38, -0.51], [-0.51, -2.19, 1.38], [1.38, -0.51, -2.19]]}], "infrared_active_frequencies_cm-1": [91, 123, 166, 173, 196, 257, 265, 293], "permittivity_that_each_adds": [0.46, 0.14, 5.11, 3.69, 0.55, 0.72, 0.0, 0.31], "other_optical_frequencies_cm-1": [85, 86, 168, 174, 245, 282], "highest_polar_longitudinal_frequency_cm-1": 296}, "ground_state": {"method": "r²SCAN", "program": "dft", "energy_above_hull_meV_per_atom": 0, "magnetic_order": "none"}, "notes_on_the_results": {"notes": ["The k-mesh may be coarse for the vibrations. It wasn't refined further, since a small error in their forces would change the static permittivity by under 4%.", "The least direct gap is only 0.55 eV in r²SCAN, whose gaps are usually too narrow, so the electronic permittivity and the figures that grow with it may be too large. In our tests r²SCAN's ε∞ was 7% above measurement in GaAs, but 29% in Cu₂O, whose band edge has d states.", "Of the 11.0 that the ions add to the mean permittivity, 5.11 comes from the vibration at 166 cm⁻¹ (kinetic energy 67% Pd and 25% Sn) and 3.69 from that at 173 cm⁻¹ (48% Pd, 40% Sn and 12% S). The lowest vibration that adds 0.1 or more is at 91 cm⁻¹ (56% Sn and 37% Pd), and adds 0.46. The polar vibrations' mean frequency, weighted by what each adds and taken over inverse squares, is 165 cm⁻¹.", "The lowest optical vibration's kinetic energy is 76% Sn and 16% Pd, and the highest one's 90% S.", "With so narrow a gap the electronic permittivity can be far off.", "The remaining notes are on the crystal's structure and ground state.", "Learned potentials relaxed some other structures of this formula and put them higher, and DFT didn't calculate them, so one may still be lower.", "In r²SCAN, a gap as narrow as this crystal's is often half the real one, or less."]}, "run_times": {"this_property": ["r²SCAN DFPT Γ-point phonons, permittivity and Born charges with their ground state (12 atoms, 250 k-points, 686-point k-mesh for the density and further k-points of its own for the field's response): 9 s on one H100 GPU."]}}